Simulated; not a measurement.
{"formula": "Ba6PSe2Cl3", "space_group": "C2/m", "property": "electric field gradients and quadrupole couplings", "method": {"name": "r²SCAN+rVV10", "program": "dft", "known_error": "In our tests on 74 crystals, 83 quadrupole couplings of various elements lay typically 10% from the measured ones, and within 25% four times in five, though small ones can be far off."}, "notes": ["The gradients are for atoms at rest. Vzz is the tensor's principal value of largest size. A coupling is the size of eQVzz/h, for the isotope's tabulated quadrupole moment Q (Stone, IAEA, INDC(NDS)-0833, 2021). A site's number counts its element's sites in the structure's order."], "caution": "Some of these results are doubtful; see the notes after them.", "values": {"sites": {"Ba1": {"Vzz_1e21_V_per_m2": -3.72, "asymmetry": 0.88, "isotope": "137Ba", "quadrupole_coupling_size_MHz": 21.2, "highest_NQR_line_MHz": 11.9}, "Ba2": {"Vzz_1e21_V_per_m2": -3.6, "asymmetry": 0.85, "isotope": "137Ba", "quadrupole_coupling_size_MHz": 20.5, "highest_NQR_line_MHz": 11.4}, "P": {"Vzz_1e21_V_per_m2": 0.86, "asymmetry": 0.01}, "Se": {"Vzz_1e21_V_per_m2": 2.55, "asymmetry": 0.05}, "Cl1": {"Vzz_1e21_V_per_m2": -1.14, "asymmetry": 0.03, "Vzz_axis": "at 51° to its shortest bond (to Ba)", "isotope": "35Cl", "quadrupole_coupling_size_MHz": 2.24, "highest_NQR_line_MHz": 1.12}, "Cl2": {"Vzz_1e21_V_per_m2": -1.12, "asymmetry": 0.02, "Vzz_axis": "at 50° to its shortest bond (to Ba)", "isotope": "35Cl", "quadrupole_coupling_size_MHz": 2.21, "highest_NQR_line_MHz": 1.11}}}, "structure": {"cell": {"a": 7.983, "b": 13.849, "c": 7.785, "beta": 109.96}, "sites": [["Ba", "4i", 0.2444, 0, 0.7597], ["Ba", "8j", 0.2421, 0.1622, 0.2398], ["P", "2a", 0, 0, 0], ["Se", "4g", 0, 0.3335, 0], ["Cl", "2d", 0, 0.5, 0.5], ["Cl", "4h", 0, 0.1682, 0.5]], "relaxed_in": "r²SCAN+rVV10", "starting_structure": "a calculated one from the Alexandria database"}, "ground_state": {"method": "r²SCAN+rVV10", "program": "dft", "energy_above_hull_meV_per_atom": 5, "magnetic_order": "none"}, "notes_on_the_results": {"notes": ["By Löwdin's projections, Cl1's p orbital along the axis of Vzz holds 1.82 electrons, and the two across it 1.81 each on average; Cl2's p orbital along the axis of Vzz holds 1.82 electrons, and the two across it 1.81 each on average. These counts move charge from anions to cations, so they compare only between sites with like neighbours, and to about 0.03 electron. In our tests an imbalance of under 0.2 electron followed the gradient poorly.", "At Ba1, Ba2, P and Se, a coarser mesh of k-points may change the gradient by up to a quarter, or by 0.04 × 10²¹ V/m² where it is small.", "Where the asymmetry is near 1, Vzz's sign and axis say little."]}, "run_times": {"this_property": ["r²SCAN+rVV10 single point with electric field gradients, 2 runs (12 atoms): 35 s (240 k-points) and 41 s (8×8×8 k-mesh) on 16 vCPUs (Intel Xeon).", "r²SCAN+rVV10 single point (12 atoms, 240 k-points): 12 s on 16 vCPUs (AMD EPYC).", "Together these used 23 vCPU-minutes."]}}